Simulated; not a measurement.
{"formula": "Ti3AuCN", "space_group": "P-3m1", "property": "electric field gradients and quadrupole couplings", "method": {"name": "r²SCAN", "program": "dft", "known_error": "These runs use's own PAW data, which differ from the ground state's."}, "notes": ["The gradients are for atoms at rest. Vzz is the tensor's principal value of largest size. A coupling is the size of eQVzz/h, for the isotope's tabulated quadrupole moment Q (Stone, IAEA, INDC(NDS)-0833, 2021). A site's number counts its element's sites in the structure's order.", "Spin–orbit coupling is left out, which can move the gradients at and beside Au. In our tests it moved some heavy elements' by next to nothing, and Bi's in Bi₂Se₃ by over half."], "caution": "Some of these results are doubtful; see the notes after them.", "structure": {"cell": {"a": 3.058, "c": 18.308}, "sites": [["Ti", "1a", 0, 0, 0], ["Ti", "1b", 0, 0, 0.5], ["Ti", "2d", "1/3", "2/3", 0.1252], ["Ti", "2d", "1/3", "2/3", 0.3696], ["Au", "2c", 0, 0, 0.2464], ["C", "2d", "1/3", "2/3", 0.5709], ["N", "2d", "1/3", "2/3", 0.9322]], "relaxed_in": "r²SCAN", "starting_structure": "a calculated one from the Open Quantum Materials Database"}, "values": {"sites": {"Ti1": {"Vzz_1e21_V_per_m2": 0.13, "asymmetry": 0.0, "isotope": "49Ti", "quadrupole_coupling_size_MHz": 0.784, "highest_NQR_line_MHz": 0.168}, "Ti2": {"Vzz_1e21_V_per_m2": -0.5, "asymmetry": 0.0, "isotope": "49Ti", "quadrupole_coupling_size_MHz": 2.98, "highest_NQR_line_MHz": 0.64}, "Ti3": {"Vzz_1e21_V_per_m2": 2.31, "asymmetry": 0.0, "isotope": "49Ti", "quadrupole_coupling_size_MHz": 13.8, "highest_NQR_line_MHz": 2.96}, "Ti4": {"Vzz_1e21_V_per_m2": 2.47, "asymmetry": 0.0, "isotope": "49Ti", "quadrupole_coupling_size_MHz": 14.7, "highest_NQR_line_MHz": 3.16}, "Au": {"Vzz_1e21_V_per_m2": -33.8, "asymmetry": 0.0, "Vzz_axis": "along c", "isotope": "197Au", "quadrupole_coupling_size_MHz": 447, "highest_NQR_line_MHz": 223}, "C": {"Vzz_1e21_V_per_m2": 0.29, "asymmetry": 0.0}, "N": {"Vzz_1e21_V_per_m2": -0.02}}}, "ground_state": {"method": "r²SCAN", "program": "dft", "energy_above_hull_meV_per_atom": 46, "magnetic_order": "none"}, "notes_on_the_results": {"notes": ["By Löwdin's projections in the DFT code, Au's d orbitals hold 9.61 electrons, and dxy + dx²−y² − (dxz + dyz)/2 − dz² is +0.07, with z along the axis of Vzz. These counts move charge from anions to cations, so they compare only between sites with like neighbours, and to about 0.03 electron. A positive imbalance makes Vzz more positive, but uneven p orbitals, which aren't counted, often outweigh it.", "The gradient at Au is less sure than the known error says. Those of linear gold(I) were 11 to 38% too small, and those of square-planar gold(III) up to 1.9 mm/s off, most of all where the measured one is near zero.", "At Ti1, Ti2, Ti3, Ti4, C and N, a coarser mesh of k-points may change the gradient by up to a quarter, or by 0.04 × 10²¹ V/m² where it is small.", "At N the asymmetry comes out as 0.00, and 14N's coupling and highest NQR line as 0.0099 and 0.0075 MHz. Only Vzz is given as a value, and it shows only that the gradient is near zero, since in a metal so small a one may be mostly the k-mesh's noise."]}, "run_times": {"this_property": ["r²SCAN single point with electric field gradients (12 atoms, 1,764 k-points): 38 s on 4 vCPUs (Intel Xeon).", "r²SCAN single point with electric field gradients on a coarser k-mesh as a check (12 atoms, 768 k-points): 40 s on 4 vCPUs (Intel Xeon).", "r²SCAN single point (12 atoms, 768 k-points): 25 s on 4 vCPUs (AMD EPYC).", "Together these used 6.9 vCPU-minutes."]}}